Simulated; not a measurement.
{"step": "HCHO* → CH2* + O*", "covered_by": "Br*, 7 in the cell, or 6.2 a nm²", "face": "Mo(110)", "about": "Part of a network of reactions for the thermal atomic layer deposition of Mo on itself. The slab was cut from the crystal at rev-vdW-DF2's lattice (a = 3.149 Å), and is 6.7 Å thick, with its lowest 50% of atoms held. In rev-vdW-DF2's tests of this slab with Cl, CO and an adatom, a finer k-mesh than the energies' moved an energy of adsorption by up to 0.03 eV (1.5%), a wider cell (where the site was the same) by 0.02 eV (0.8%), and more held layers by 0.02 eV (0.9%), where the percentages are of those energies' mean size. ", "method": "Plane-wave PAW DFT in our DFT code. rev-vdW-DF2 made the structures and vibrations, from starts that learned potentials proposed, and r²SCAN+rVV10, optB88-vdW and RPBE are single points on those structures. optB88-vdW is close kin to rev-vdW-DF2, so their agreement shows little. RPBE has no dispersion, so it binds large fragments too weakly, to the slab and to each other. A star marks what is adsorbed. Energies are electronic, with no zero-point energy unless they say so. PET-MAD ran with D3 dispersion. The slab is Mo64, with its lowest 32 atoms held, in a cell of 1.12 nm² by 22.5 Å, with a dipole correction. Its k-mesh is 2×2 shifted for structures and 3×3 for energies, which are extrapolated from a Gaussian smearing of 0.2 eV. Each energy had a search for lower electronic states. rev-vdW-DF2's also tested for a magnet, and the other methods have spin only where it found one. In a bond or a structure the slab's atoms are marked (s) and the layer's (l), and z is from the slab's highest atom under the layer alone. Atoms count as bonded within 1.22 times the sum of their covalent radii plus 0.1 Å, and hollows of different stacking aren't told apart. Wavenumbers are with the slab held still, so by the reduced mass the stretch of a bond to one of its atoms is too low, by up to about half where that atom is much the lighter. The layer is held still too, so the stretch of a heavy atom's bond to one of its light atoms can be several times too low. The layer's copies are spectators, and whatever the equation names is added to them. Every structure has that same count, which stay whole on the slab but are arranged anew, and its energy is taken against the layer alone, as its own search arranged it, which needn't be the lowest way. What is added can squeeze the spectators into the rest of a small cell, which can cost more than on a wide face at this coverage. Only a metal atom that is added, bare or in a complex, may bond to spectators, and not if one of its ligands is their like. Any other bond to one counts as another species, and so as another step. Whether such a layer would form, or last at a process's temperature, isn't tested here. Each reactant and product is at its lowest found, in a cell of its own with the whole layer.", "the_layer_alone_in_rev-vdW-DF2": {"copies_by_their_bonds": {"Br to 3 Mo": 6, "Br to 4 Mo": 1}}, "search": "The learned potential PET-MAD began 18 scans and 40 guesses with the bonds half made, tried tops in 112 further arrangements of the spectators, and refined the lowest. DFT tried 2 of its lowest paths, and a lower one may exist. Moves between sites, of the spectators too, are taken to be faster than the step.", "known_errors": ["Against 15 barriers of small molecules on Ru, Rh, Ir and NiAl, derived from measurements (three are those of functionals that match molecular beams, one of them RPBE), the mean absolute error was 0.41 eV (46% of the mean size) in rev-vdW-DF2, 0.50 (55%) in r²SCAN+rVV10, 0.35 (39%) in optB88-vdW and 0.16 (18%) in RPBE. On average rev-vdW-DF2 put the 7 from the gas 0.56 eV (77%) too low, the 5 splittings on the surface 0.29 eV (31%) too low and the 3 recombinations 0.28 eV (22%) too high. In rev-vdW-DF2, 29 differences between them of over 0.2 eV (0.87 on average) were 58% off, and 86% had the right sign. So rev-vdW-DF2 missed our pass mark (0.2 eV and 25%, with differences under 50% off and 85% right in sign). RPBE met it. Trends between faces are barely tested. No measured case had a halogen, a precursor or a large ligand, or was on Mo or a silicide.", "That check is of clean faces. Among spectators only two values were checked, water's binding among O on Ru and CO's barrier to burning among O on Rh (with 0.44 of a layer, against the measured 0.5), and the mean absolute error was 0.18 eV (20% of the mean size) in rev-vdW-DF2, 0.33 (37%) in r²SCAN+rVV10, 0.18 (21%) in optB88-vdW and 0.27 (30%) in RPBE. These are too few for a pass.", "A lower arrangement may exist. A fragment that is no step's reactant has seldom had such a start.", "Of 161 random states and tops on covered faces, a search twice as long from another seed found one lower by over 0.1 eV for 29 (18%), by 1.12 eV at most, and only a higher one for 25. It found one for 1 of the 2 that had none.", "In 14 random cases with no spin in the narrower cells, VASP's r²SCAN+rVV10 gave the saddles' heights over their two ends within 0.008 eV of this program's on average (1.0% of their mean size), and 0.04 eV at worst."], "outcome": "The top is a saddle that was converged on DFT's forces, with a negative curvature along its mode. DFT relaxations from its two sides gave the structures before and after it. Those could stop at 0.05 eV/Å, so either may be a shelf and no true minimum.", "top_above_the_reactants_eV": {"covered": {"rev-vdW-DF2": 0.35, "r²SCAN+rVV10": 0.32, "optB88-vdW": 0.29, "RPBE": 0.4, "range": "0.11 eV, 32% of their mean size (0.06 eV without RPBE)"}, "clean": {"rev-vdW-DF2": 0.41, "r²SCAN+rVV10": 0.47, "optB88-vdW": 0.39, "RPBE": 0.42}}, "top_above_the_free_molecule_eV": {"covered": {"rev-vdW-DF2": -1.4, "r²SCAN+rVV10": -1.65, "optB88-vdW": -1.42, "RPBE": -0.36, "range": "1.29 eV, 107% of their mean size (0.25 eV without RPBE)", "signs": "agree"}, "clean": {"rev-vdW-DF2": -1.98, "r²SCAN+rVV10": -2.21, "optB88-vdW": -1.94, "RPBE": -1.14}}, "top_above_the_products_eV": {"covered": {"rev-vdW-DF2": 2.14, "r²SCAN+rVV10": 2.24, "optB88-vdW": 2.11, "RPBE": 2.21, "range": "0.13 eV, 6% of their mean size (0.13 eV without RPBE)"}, "clean": {"rev-vdW-DF2": 1.94, "r²SCAN+rVV10": 2.12, "optB88-vdW": 1.93, "RPBE": 1.92}}, "reaction_energy_eV": {"covered": {"rev-vdW-DF2": -1.79, "r²SCAN+rVV10": -1.91, "optB88-vdW": -1.82, "RPBE": -1.81, "range": "0.12 eV, 7% of their mean size (0.12 eV without RPBE)", "signs": "agree"}, "clean": {"rev-vdW-DF2": -1.52, "r²SCAN+rVV10": -1.65, "optB88-vdW": -1.54, "RPBE": -1.5}}, "rise_of_the_top_from_the_clean_face_eV": {"rev-vdW-DF2": 0.58, "r²SCAN+rVV10": 0.56, "optB88-vdW": 0.53, "RPBE": 0.78, "range": "0.25 eV, 41% of their mean size (0.05 eV without RPBE)", "signs": "agree"}, "rates": {"about": "By transition-state theory, at kT/h over the highest in free energy of the top and the two sides, with no tunnelling, diffusion or count of equivalent paths. Where two fragments meet, a constant is per site, and is to be multiplied by both coverages. The adsorbate's atoms vibrate harmonically on a rigid slab, with imaginary modes and those under 50 cm⁻¹ raised to that, which understates the entropy of what is loosely bound. They leave out the layer's own vibrations and the entropy of its arrangements.", "°C": [200, 300, 400], "forward": {"rev-vdW-DF2_zero_point_change_to_the_top_eV": -0.07, "rev-vdW-DF2_prefactor_over_the_top_at_300_°C_per_s": "1.6e+13", "log10_rate_constant_per_s": {"rev-vdW-DF2": [10.2, 10.8, 11.2], "r²SCAN+rVV10": [10.5, 11.0, 11.4], "optB88-vdW": [10.8, 11.3, 11.7], "RPBE": [9.6, 10.3, 10.8], "range": [1.2, 1.0, 0.9], "range_without_RPBE": [0.6, 0.5, 0.5]}}, "backward": {"rev-vdW-DF2_zero_point_change_to_the_top_eV": 0.02, "rev-vdW-DF2_prefactor_over_the_top_at_300_°C_per_s": "1.2e+13", "log10_rate_constant_per_s": {"rev-vdW-DF2": [-10.0, -5.9, -3.1], "r²SCAN+rVV10": [-11.0, -6.8, -3.8], "optB88-vdW": [-9.7, -5.7, -2.8], "RPBE": [-10.7, -6.5, -3.6], "range": [1.3, 1.1, 1.0], "range_without_RPBE": [1.3, 1.1, 1.0]}}, "from_the_gas": {"about": "Of an ideal gas that is trapped at every collision, and then either leaves or takes this step, on 15 sites a nm². It assumes a free way to where the path begins, which may be a ready hole in the layer, so the real chance may be orders of magnitude lower.", "collisions_per_site_and_s_at_10_Pa": [15000.0, 13000.0, 12000.0], "log10_chance_per_collision_if_the_way_in_is_free": {"rev-vdW-DF2": [0.0, 0.0, 0.0], "r²SCAN+rVV10": [0.0, 0.0, 0.0], "optB88-vdW": [0.0, 0.0, 0.0], "RPBE": [-0.5, -1.0, -1.3], "range": [0.5, 1.0, 1.3], "range_without_RPBE": [0.0, 0.0, 0.0]}}}, "in_rev-vdW-DF2": {"apart": {"HCHO*": "C to 3 Mo; H to 1 Mo; O to 2 Mo", "CH2*": "C to 3 Mo; H to 1 Mo", "O*": "O to 3 Mo"}, "along_the_path": {"before": {"eV_against_the_top_on_the_structures_mesh": -0.17, "parting_C1–O4_Å": 1.49, "bonded": "C to 3 Mo; O to 3 Mo"}, "top": {"eV_against_the_top_on_the_structures_mesh": 0.0, "parting_C1–O4_Å": 1.8, "bonded": "C to 3 Mo; O to 3 Mo"}, "after": {"eV_against_the_top_on_the_structures_mesh": -1.44, "parting_C1–O4_Å": 2.75, "bonded": "C to 3 Mo; H to 1 Mo; O to 3 Mo"}}, "at_the_top": {"bonds_to_the_slab_Å": {"C1–Mo(s)": [2.16, 2.66, 2.66], "O4–Mo(s)": [2.12, 2.12, 2.15]}, "own_bonds_Å": {"C1–H2": 1.1, "C1–H3": 1.1}, "bader_charge_e": -1.17, "bader_charges_e": {"C1": -0.27, "H2": 0.05, "H3": 0.05, "O4": -1.01}, "work_function_eV": {"the_layer_alone": 4.38, "with_it": 4.39}, "wavenumbers_cm-1": "512i 145 232 331 392 451 498 760 1020 1344 2906 2956", "to_the_nearest_spectators_Å": ["H3–Br(l) 3.26", "O4–Br(l) 3.27", "H2–Br(l) 3.27"], "structure_Å": "C1 0.00 0.00 1.69; H2 -0.56 -0.69 2.35; H3 0.47 0.75 2.35; O4 -1.40 0.99 1.15; Mo(s) -1.87 -0.67 -0.08; Mo(s) 0.93 -0.66 -0.15; Mo(s) 0.01 1.98 -0.08; Mo(s) -2.80 1.98 -0.16; Br(l) 3.68 1.21 2.03; Br(l) -3.96 2.80 2.07; Br(l) 0.09 -3.88 2.03"}}, "doubts": ["The barrier to getting through the layer from the gas has no estimate here, and may be what limits this step."], "run_times": ["a search for a fragment's layers with the learned potential PET-MAD (78 atoms): 1,186 s on 16 vCPUs (AMD EPYC).", "anneals by molecular dynamics, and relaxations with a learned potential, and not DFT (71 atoms): 87 s on one shared H100.", "relaxations with a learned potential, and not DFT (71 atoms): 1 s on one shared H100.", "rev-vdW-DF2 relaxation of a slab in our DFT code, 5 runs (71 atoms): 37 to 104 s each on 16 vCPUs (AMD EPYC, Intel Xeon).", "rev-vdW-DF2 single point on a slab in our DFT code, with a search for lower electronic states, 3 runs (71 to 75 atoms): 21 to 765 s each on 16 vCPUs (AMD EPYC).", "a search for a fragment's poses with the learned potential PET-MAD (68 atoms): 79 s on 16 vCPUs (AMD EPYC).", "a search for a step's saddles with the learned potential PET-MAD, 2 runs (68 to 75 atoms): 536 to 772 s each on 16 vCPUs (AMD EPYC).", "a search for a fragment's poses among spectators with the learned potential PET-MAD (75 atoms): 213 s on 16 vCPUs (Intel Xeon).", "rev-vdW-DF2 search for a saddle and its ends in our DFT code, with the learned potential PET-MAD choosing the steps (75 atoms): 589 s on 16 vCPUs (AMD EPYC).", "r²SCAN+rVV10 single point on a slab in our DFT code, with a search for lower electronic states, 2 runs (71 to 75 atoms): 138 to 179 s each on 16 vCPUs (AMD EPYC, Intel Xeon).", "optB88-vdW single point on a slab in our DFT code, with a search for lower electronic states, 2 runs (71 to 75 atoms): 43 s each on 16 vCPUs (AMD EPYC).", "RPBE single point on a slab in our DFT code, with a search for lower electronic states, 2 runs (71 to 75 atoms): 32 to 50 s each on 16 vCPUs (AMD EPYC).", "rev-vdW-DF2 force constants of an adsorbate by finite differences in our DFT code (75 atoms): 1,284 s on 16 vCPUs (Intel Xeon)."]}